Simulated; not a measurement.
{"formula": "Tl3ThNp2Te6", "space_group": "C2/m", "property": "orbital make-up of the electronic states", "method": {"name": "r²SCAN+rVV10, with Löwdin's projections of the states", "program": "our DFT code", "known_error": "In our tests on 61 crystals, our DFT code and VASP agreed within 0.05 eV on a centre and 1 point on a share nine times in ten, but another choice of orbitals often changes a share by 10 to 60% of itself, and typically moves a centre by 0.1 eV, or by 0.3 for an early metal's d and 0.7 for a metal's p."}, "notes": ["Our DFT code projects the states on free atoms' orbitals, made orthogonal by Löwdin's method, and our own script averages over energy, so counts and shares are approximate.", "A shell's centre is the mean energy of the middle 80% of its filled states, over all its element's atoms, and its marks are the means around their 10% and 90% points. Its count includes its share of the bonds, so a formally empty shell has one too.", "In reality the 5f states of Np are much changed by spin–orbit coupling and by correlation, which are left out, so their figures are only a rough guide.", "Densities of states are of both spins, and are converged to about 5%, except beside narrow peaks and in dips. Those at the Fermi level are averaged over about 0.1 eV, so beside a steep edge they take in its tail.", "The rest of the states lies in shells that aren't named, such as most elements' outer s, or in no orbital, as between the atoms. Most metals' empty p shells aren't projected on, so their neighbours' counts and shares take in part of that weight.", "The d shells of Th and Np are wide enough to take in part of the neighbours' states, so their weight in the filled states and at the Fermi level can be too high.", "The f shell of Th is empty in the free atom, so its count is mixed in from other states, and its weight in the filled states and at the Fermi level depends much on the projection.", "These states are calculated without spin–orbit coupling, which would split Te 5p, Th 5f, Th 6d and Tl 6p.", "The remaining notes are on the crystal's structure and ground state.", "A partly filled 5f shell has several states in r²SCAN, and a calculation can end in one that is up to 0.1 eV per atom above the lowest, with another gap and another ranking of the magnetic orders. In our tests, r²SCAN's volumes for metals with moments on uranium, plutonium or americium ran from 6% too small to 15% too large.", "The ground state's moments on neptunium are the spins alone, without the orbital moments that spin–orbit coupling brings. The real moments on neptunium, and their order, may be quite different, and in many such metals they vanish.", "r²SCAN+rVV10 can give a metal moments that are too large, or that the real one lacks, and can choose the wrong order."], "caution": "The crystal's structure or ground state is in some doubt; see the notes after the results.", "structure": {"cell": {"a": 7.738, "b": 13.396, "c": 8.583, "beta": 107.47}, "sites": [["Tl", "2a", 0, 0, 0], ["Tl", "4g", 0, 0.3323, 0], ["Th", "2d", 0, 0.5, 0.5], ["Np", "4h", 0, 0.1663, 0.5], ["Te", "4i", 0.244, 0, 0.7245], ["Te", "8j", 0.24, 0.3344, 0.7235]], "relaxed_in": "r²SCAN+rVV10", "starting_structure": "a calculated one from the Alexandria database"}, "values": {"filled_shells": {"Tl 6s": {"electrons_per_atom": 1.9, "centre_eV": -6.24, "lower_mark_eV": -7.4, "upper_mark_eV": -2.7}, "Tl 6p": {"electrons_per_atom": 1.0, "centre_eV": null, "lower_mark_eV": null, "upper_mark_eV": -3.0}, "Th 6d": {"electrons_per_atom": 2.5, "centre_eV": null, "lower_mark_eV": null, "upper_mark_eV": -1.2}, "Th 5f": {"electrons_per_atom": 0.6, "centre_eV": -2.63, "lower_mark_eV": -4.6, "upper_mark_eV": -0.8}, "Np 6d": {"electrons_per_atom": 2.1, "centre_eV": null, "lower_mark_eV": null, "upper_mark_eV": -1.1}, "Np 5f": {"electrons_per_atom": 4.2, "centre_eV": -1.93, "lower_mark_eV": -2.8, "upper_mark_eV": -1.6}, "Te 5s": {"electrons_per_atom": 1.7, "centre_eV": -12.03, "lower_mark_eV": -12.8, "upper_mark_eV": -10.6}, "Te 5p": {"electrons_per_atom": 4.4, "centre_eV": -3.58, "lower_mark_eV": -5.3, "upper_mark_eV": -2.5}}, "states_at_the_fermi_level_per_eV_per_atom": 0.35, "mean_states_per_eV_per_atom_in_ranges_from_the_fermi_level": {"−1.5 to 0 eV": 0.085, "−0.3 to 0 eV": 0.22, "0 to 0.3 eV": 1.82, "0 to 1.5 eV": 1.87}, "shares_at_the_fermi_level_percent": {"Np 5f": 35, "Np 6d": 29, "Th 6d": 13, "Th 5f": 8, "Te 5p": 7, "Tl 6p": 2, "the rest": 4}, "states_at_the_fermi_level_per_eV_per_atom_of_its_element": {"Tl 6s": 0.005, "Tl 6p": 0.034, "Th 6d": 0.55, "Th 5f": 0.34, "Np 6d": 0.6, "Np 5f": 0.73, "Te 5s": 0.003, "Te 5p": 0.049}}, "ground_state": {"method": "r²SCAN+rVV10", "program": "our DFT code", "energy_above_hull_meV_per_atom": 41, "magnetic_order": "antiferromagnetic", "kind_of_order_is_decided_in_this_method": false}, "notes_on_the_results": {"notes": ["Part of Tl 6p lies far down, among the s bands, which pull its lower mark down to −12.1 eV, and can pull its centre too, which comes out at −5.38 eV, so neither is given as a value.", "Part of Th 6d lies far down, among the s bands, which pull its lower mark down to −10.1 eV, and can pull its centre too, which comes out at −3.99 eV, so neither is given as a value.", "Part of Np 6d lies far down, among the s bands, which pull its lower mark down to −11.0 eV, and can pull its centre too, which comes out at −4.08 eV, so neither is given as a value.", "Energies are from the Fermi level, and states are counted down to −12 eV, or −17 for Tl 6s, Tl 6p, Th 6d, Np 6d, Te 5s and Te 5p. A shell may have gaps between its marks, so its centre is a mean and needn't be a level. Weight in a distant band can pull a mark far out, and the centre too.", "Within 1.5 eV of the Fermi level the density of states, per eV and atom and averaged over about 0.1 eV, is highest (3.62) at +1.15 eV. It stays above half of that from +0.93 to +1.38 eV. Unaveraged, it is under 0.002, as in a gap or a very light band, from about −1.21 to −0.46 eV.", "The remaining notes are on the crystal's structure and ground state.", "The magnetic order is undecided, since the lowest states are too close to rank with confidence.", "The ground state's Fermi level lies about 0.4 eV above a gap of about 0.8 eV, with 2 electrons between them for every 24 atoms. DFT can miss strong correlation in the 5f bands of neptunium, so the real states at the Fermi level may be quite different."]}, "run_times": {"this_property": ["Our DFT code, r²SCAN+rVV10 single point with density of states (24 atoms, 108 k-points, 400-point k-mesh for the density of states, spin-polarised): 9.3 min on 16 vCPUs (Intel Xeon)."]}}